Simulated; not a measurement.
{"formula": "Co2O3", "space_group": "Pbca", "property": "relaxed structure and formation energy", "method": {"name": "r²SCAN+U (U = 2.3 eV on Co)", "program": "dft", "known_error": "On oxides and halides with a U in our tests, it missed measured formation enthalpies by 0.03 eV per atom and volumes by 1% on average. Its competing phases and elements may have used any of our builds. Put on one zero, their energies agreed within 0.13 meV per atom in nine of ten, but about one magnetic run in fifty ended in another state."}, "notes": ["A learned potential took the relaxation's first steps, and DFT finished it. No distortion of lower symmetry was looked for, except any that an order of spins or orbitals brings, so the crystal may be unstable against one.", "The hull is built from a list of measured and predicted phases of these elements, in the same method. Most of those were relaxed by a learned potential and then loosely by DFT, which in a few left the potential's cell as it was.", "The energies of the metals with a U, and of O₂, F₂ and Cl₂, each have a shift that is fitted to measured formation enthalpies.", "A label such as Co1 counts that element's sites, in the structure's order.", "The formation energy is relative to Co's fitted energy and O₂'s fitted energy.", "In a compound of low-spin Fe, Co or Ni without moments, the gap in r²SCAN+U can be too wide as well as too narrow."], "values": {"formation_energy_eV_per_atom": -1.155, "energy_above_hull_meV_per_atom": 66, "band_gap_eV": 2.27, "gap_is_direct": false, "least_direct_gap_eV": 2.32, "density_g_per_cm3": 6.6, "volume_Å3_per_atom": 8.35, "magnetic_order": "none", "dimensions_of_bonding": 3, "is_polar": false, "nearest_neighbours_Å": {"Co–O": 1.87}, "neighbours": {"Co1": "6 O at 1.87 to 1.92 Å [CoO₆ octahedron, angles 81 to 101°]", "Co2": "6 O at 1.88 to 1.98 Å [CoO₆ octahedron, angles 79 to 107°]", "O1": "4 Co at 1.89 to 1.98 Å", "O2": "4 Co at 1.88 to 1.92 Å", "O3": "4 Co at 1.87 to 1.95 Å"}, "shortest_distances_of_other_pairs_Å": {"Co–Co": 2.54}, "lowest_mixture_of_other_formulas": [{"formula": "Co3O4", "space_group": "Fd-3m", "share_of_atoms": 0.933, "formation_energy_eV_per_atom": -1.309, "structure_is_from": "the Materials Project"}, {"formula": "O2", "share_of_atoms": 0.067}], "energy_above_that_mixture_meV_per_atom": 66}, "measured": ["Measured on Co2O3 (phase not stated): band gap 1.8 eV (approximate value).", "Measured on Co2O3 (phase not stated): density 5.18 g/cm³ (288 to 298 K).", "Measured on Co2O3 (hexagonal): density 5.18 g/cm³."], "structure": {"cell": {"a": 4.789, "b": 5.056, "c": 13.791}, "sites": [["Co", "8c", 0.0008, 0.1762, 0.0763], ["Co", "8c", 0.0004, 0.2462, 0.8235], ["O", "8c", 0.1425, 0.1139, 0.2027], ["O", "8c", 0.1509, 0.6617, 0.5513], ["O", "8c", 0.1966, 0.5331, 0.8764]], "relaxed_in": "r²SCAN+U (U = 2.3 eV on Co)", "before_relaxation": {"source": "a guess, made by putting other elements into another crystal's structure, and relaxing or resizing it with learned potentials", "space_group": "Pbca", "cell": {"a": 4.781, "b": 5.044, "c": 13.757}, "sites": [["Co", "8c", 0.0004, 0.1789, 0.0754], ["Co", "8c", 0.0001, 0.2493, 0.8225], ["O", "8c", 0.1417, 0.1115, 0.2025], ["O", "8c", 0.1507, 0.6627, 0.5515], ["O", "8c", 0.1975, 0.5344, 0.8762]]}}, "notes_on_the_results": {"notes": ["Through its 6 O, Co1 shares a face with 1 Co, edges with 3 Co, and corners with 9 Co (Co–O–Co 119 to 135°). Through its 6 O, Co2 shares a face with 1 Co, edges with 2 Co, and corners with 11 Co (Co–O–Co 110 to 133°).", "Another structure of this formula, one built by analogy with a form of Fe₂O₃, in space group R-3c, lies 22 meV per atom below the crystal. That structure has a formation energy of −1.177 eV per atom and 8.5 Å³ per atom, and is listed with 10 atoms in its primitive cell. On its own mesh of k-points, that structure's gap is 2.3 eV in r²SCAN+U.", "The relaxed crystal is itself among the listed phases, one built by analogy with a form of Rh₂O₃.", "This is the lowest state found from seven collinear starts. With the two compared states relaxed and with the full k-points, the best magnetic state is antiferromagnetic, with moments of up to 2.9 μB, and lies 317 meV per Co higher.", "Occupations of the d shells' natural orbitals, out of 1 for each spin, with U = 2.3 eV on Co: Co1, 0.99 × 2, 0.98, 0.34 × 2 in both spins; Co2, 0.99 × 3, 0.34, 0.33 in both spins.", "A run that starts from free atoms' orbitals, with high parallel spins, ends instead in a metal with moments of 2.0 μB. That lies 249 meV per atom above the lowest state that a search of the orbitals finds, with both on a starting guess that a learned potential had relaxed and DFT hadn't.", "The band gap is indirect, from a point near k = (0.4, 0.24, 0.36) to Γ. The least direct gap lies at Γ. Here k is in the reciprocal axes of the conventional cell."]}, "run_times": {"relaxation_and_ground_state": ["The learned potential PET-OMat, first guess at the structure, which DFT may not use (40 atoms): 20 s on 4 vCPUs (AMD EPYC).", "r²SCAN+U single point, 19 runs (40 atoms): from 18 s (32 k-points, spin-polarised) to 67 s (100 k-points, spin-polarised) on 16 vCPUs (AMD EPYC), summing to 9.8 min.", "r²SCAN+U single point (40 atoms, 18 k-points, light settings): 12 s on 4 vCPUs (AMD EPYC).", "r²SCAN+U search for the lowest filling of the orbitals (40 atoms, 12 k-points, spin-polarised, light settings): 13 min on 16 vCPUs (AMD EPYC).", "r²SCAN+U search for the lowest filling of the orbitals (40 atoms, 9 k-points, spin-polarised, light settings): 46 min on 4 vCPUs (AMD EPYC).", "r²SCAN+U relaxation, 2 runs (40 atoms): 18 s (32 k-points, 6 steps) and 92 s (50 k-points, spin-polarised, 10 steps) on 16 vCPUs (AMD EPYC).", "r²SCAN+U single point with band energies, 3 runs (40 atoms, 120 k-points): from 18 s (bands at 27 k-points) to 28 s (bands at 59 k-points) on 16 vCPUs (AMD EPYC), summing to 66 s.", "Together these used 10 vCPU-hours."]}}